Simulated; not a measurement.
{"formula": "Bi3CmS6", "space_group": "P2_1/m", "property": "electric field gradients and quadrupole couplings", "method": {"name": "r²SCAN+rVV10", "program": "dft", "known_error": "In our tests on 74 crystals, none a known magnet or with a U, 83 quadrupole couplings lay typically 10% from the measured ones, but small ones can be far off, and in four salts with nearly degenerate d orbitals Fe's Mössbauer splittings were mostly 1.6 to 3 times too large."}, "notes": ["The gradients are for atoms at rest. Vzz is the tensor's principal value of largest size. A coupling is the size of eQVzz/h, for the isotope's tabulated quadrupole moment Q (Stone, IAEA, INDC(NDS)-0833, 2021, and for Bi arXiv:2503.19488). A site's number counts its element's sites in the structure's order. The gradients are calculated with harder PAW data than usual, which can change the gradients at elements other than Bi by about a tenth.", "Spin–orbit coupling is left out, which can move the gradients at and beside Bi and Cm. In our tests it moved some heavy elements' by next to nothing, and Bi's in Bi₂Se₃ by over half.", "The gradients are those of the magnetic state, whose order, uneven filling of the orbitals or slight distortion can give a site a gradient or an asymmetry that the structure's symmetry forbids. Where it makes a site's atoms differ, the largest is given. An NQR line leaves out the hyperfine field of that order, which would split it.", "The remaining notes are on the crystal's structure and ground state.", "Nearly all the compounds of Cm from which the hull is built are copies of like elements' compounds, so a missing competing phase is likelier than usual.", "Without spin–orbit coupling, the gap in r²SCAN+rVV10 of a compound of Pb, Bi or Po can be far wider than the real one, as it is in PbTe and Bi₂Te₃.", "With spin–orbit coupling a gap in r²SCAN+rVV10 is usually too narrow, so it needn't be nearer the real one than the gap without.", "r²SCAN+rVV10 can choose the wrong magnetic order, or give one to a crystal that really has none."], "caution": "Some of these results are doubtful; see the notes after them.", "values": {"sites": {"Bi1": {"Vzz_1e21_V_per_m2": -9.41, "asymmetry": 0.59, "Vzz_axis": "at 30° to its shortest bond (to S)", "isotope": "209Bi", "quadrupole_coupling_size_MHz": 96.0, "highest_NQR_line_MHz": 15.5}, "Bi2": {"Vzz_1e21_V_per_m2": -13.6, "asymmetry": 0.86, "Vzz_axis": "at 63° to its shortest bond (to S)", "isotope": "209Bi", "quadrupole_coupling_size_MHz": 139, "highest_NQR_line_MHz": 21.6}, "Bi3": {"Vzz_1e21_V_per_m2": -20.6, "asymmetry": 0.47, "Vzz_axis": "along c", "isotope": "209Bi", "quadrupole_coupling_size_MHz": 210, "highest_NQR_line_MHz": 34.4}, "Cm": {"Vzz_1e21_V_per_m2": null}, "S1": {"Vzz_1e21_V_per_m2": 2.31, "asymmetry": 0.82, "isotope": "33S", "quadrupole_coupling_size_MHz": 3.88, "highest_NQR_line_MHz": 2.15}, "S2": {"Vzz_1e21_V_per_m2": -7.14, "asymmetry": 0.02, "isotope": "33S", "quadrupole_coupling_size_MHz": 12.0, "highest_NQR_line_MHz": 5.99}, "S3": {"Vzz_1e21_V_per_m2": -4.21, "asymmetry": 0.58, "isotope": "33S", "quadrupole_coupling_size_MHz": 7.07, "highest_NQR_line_MHz": 3.73}, "S4": {"Vzz_1e21_V_per_m2": 4.25, "asymmetry": 0.72, "isotope": "33S", "quadrupole_coupling_size_MHz": 7.13, "highest_NQR_line_MHz": 3.86}, "S5": {"Vzz_1e21_V_per_m2": -9.94, "asymmetry": 0.2, "isotope": "33S", "quadrupole_coupling_size_MHz": 16.7, "highest_NQR_line_MHz": 8.39}, "S6": {"Vzz_1e21_V_per_m2": 4.6, "asymmetry": 0.56, "isotope": "33S", "quadrupole_coupling_size_MHz": 7.72, "highest_NQR_line_MHz": 4.06}}}, "structure": {"cell": {"a": 11.445, "b": 3.971, "c": 11.586, "beta": 105.66}, "sites": [["Bi", "2e", 0.0719, 0.25, 0.1659], ["Bi", "2e", 0.3454, 0.25, 0.9096], ["Bi", "2e", 0.8084, 0.25, 0.5152], ["Cm", "2e", 0.4614, 0.25, 0.313], ["S", "2e", 0.0308, 0.25, 0.3827], ["S", "2e", 0.0874, 0.25, 0.9099], ["S", "2e", 0.3927, 0.25, 0.5391], ["S", "2e", 0.5694, 0.25, 0.8842], ["S", "2e", 0.6938, 0.25, 0.2469], ["S", "2e", 0.7356, 0.25, 0.7135]], "relaxed_in": "r²SCAN+rVV10", "starting_structure": "a guess, made by putting other elements into another crystal's structure, with its cell estimated from like compounds, by learned potentials and a fit to DFT's volumes"}, "ground_state": {"method": "r²SCAN+rVV10", "program": "dft", "energy_above_hull_meV_per_atom": 10, "magnetic_order": "antiferromagnetic"}, "notes_on_the_results": {"notes": ["In 10²¹ V/m², Vzz comes out as +9.68 (asymmetry 0.85) at Cm. That isn't given as a value, since the f shell may be partly filled, and this calculation can't be relied on for which of its orbitals are filled.", "By Löwdin's projections, Bi1's p orbital along the axis of Vzz holds 0.74 electrons, and the two across it 0.71 each on average; Bi2's p orbital along the axis of Vzz holds 0.75 electrons, and the two across it 0.72 each on average; Bi3's p orbital along the axis of Vzz holds 0.75 electrons, and the two across it 0.70 each on average. These counts move charge from anions to cations, so they compare only between sites with like neighbours, and to about 0.03 electron. In our tests an imbalance of under 0.2 electron followed the gradient poorly.", "Where the asymmetry is near 1, Vzz's sign and axis say little.", "The remaining notes are on the crystal's structure and ground state.", "The ground state's band edges weren't searched for again with spin–orbit coupling, so its gap with that may be too wide."]}, "run_times": {"this_property": ["r²SCAN+rVV10 single point with electric field gradients (40 atoms, 40 k-points, spin-polarised, 800 eV cutoff): 11 min on 16 vCPUs (Intel Xeon).", "r²SCAN+rVV10 single point (40 atoms, 40 k-points, spin-polarised): 2.7 min on 16 vCPUs (Intel Xeon).", "Together these used 3.6 vCPU-hours."]}}